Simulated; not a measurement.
{"formula": "MgAgSn", "space_group": "I4/mmm", "property": "Bader charges", "method": {"name": "r²SCAN, with Bader's analysis of the density", "program": "our DFT code", "known_error": "In our tests on over 100 crystals, our DFT code's and VASP's mean charges of an element differed by 0.01 e in the median, and by about 0.3 e at most, in perchlorates, where our DFT code's match a calculation with all the electrons."}, "notes": ["A Bader charge is not an oxidation state: in a salt it's usually smaller, and in an alloy it also counts how the atoms share the space.", "Our own script averages the atoms' charges, and gives any maximum of the density on a bond between two like atoms of a non-metal or metalloid to those atoms.", "Electrons between the atoms, as in an electride, count as an atom's unless the density has a maximum there.", "The values leave out spin–orbit coupling."], "structure": {"cell": {"a": 3.281, "c": 24.167}, "sites": [["Mg", "4e", 0, 0, 0.1487], ["Ag", "4e", 0, 0, 0.284], ["Sn", "4e", 0, 0, 0.4375]], "relaxed_in": "r²SCAN", "starting_structure": "a calculated one from the Alexandria database"}, "values": {"mean_charges_e": {"Mg": 1.54, "Ag": -0.9, "Sn": -0.64}, "mean_basin_volumes_Å3": {"Mg": 6.6, "Ag": 24.5, "Sn": 33.9}}, "ground_state": {"method": "r²SCAN", "program": "our DFT code", "energy_above_hull_meV_per_atom": 81, "magnetic_order": "none"}, "notes_on_the_results": {"notes": ["The remaining notes are on the crystal's structure and ground state.", "The crystal lies 81 meV per atom above another structure of this formula, one built by analogy with a form of MgAuSn, in space group F-43m."]}, "run_times": {"this_property": ["Our DFT code, r²SCAN single point with Bader charges (6 atoms, 675 k-points): 23 s on 4 vCPUs (Intel Xeon)."]}}